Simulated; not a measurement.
{"formula": "IrZn8Ga2", "space_group": "C2/m", "property": "plasma frequency and Fermi velocity", "method": {"name": "r²SCAN", "program": "The DFT code and BoltzTraP2 26.3.1", "known_error": "In our tests on 28 metals, its plasma frequencies missed the measured ones by 13% in the median and were mostly too high, most of all in the magnets Fe and FeSn, at 1.7 and 2.6 times the measured."}, "notes": ["BoltzTraP2 interpolated the bands from 2646 irreducible k-points. The sums over the Fermi surface are at 300 K, without spin–orbit coupling. The plasma frequency is Drude's, unscreened. All electrons are taken to have one mean free path λ, which isn't calculated. Correlations that make electrons heavier are left out."], "structure": {"cell": {"a": 11.787, "b": 5.028, "c": 6.495, "beta": 119.28}, "sites": [["Ir", "2a", 0, 0, 0], ["Zn", "4i", 0.2591, 0, 0.2301], ["Zn", "4i", 0.3939, 0, 0.006], ["Zn", "8j", 0.109, 0.2503, 0.395], ["Ga", "4i", 0.1349, 0, 0.7804]], "relaxed_in": "r²SCAN", "starting_structure": "a calculated one from the Alexandria database"}, "values": {"plasma_frequency_eV": 4.73, "rms_fermi_velocity_1e5_m_per_s": 7.14, "resistivity_times_mean_free_path_1e-16_ohm_m2": 16.7, "lowest_plasma_frequency_eV": 4.09, "highest_plasma_frequency_eV": 5.43, "resistivity_times_mean_free_path_along_best_axis_1e-16_ohm_m2": 13.2, "resistivity_times_mean_free_path_along_worst_axis_1e-16_ohm_m2": 21.6}, "ground_state": {"method": "r²SCAN", "program": "dft", "energy_above_hull_meV_per_atom": 69, "magnetic_order": "none"}, "notes_on_the_results": {"notes": ["The plasma frequency is 5.43 eV along b, 4.59 at 17° from [10−1] and 4.09 at 19° from [101], with a root mean square of 4.73. On their own k-mesh, these sums have 0.26 states per eV and atom at the Fermi level.", "The resistivity times λ is 13.2 × 10⁻¹⁶ Ω m² along b, 17.3 at 4° from [10−1] and 21.6 at 25° from the normal to the ab plane, with a harmonic mean of 16.7."]}, "run_times": {"this_property": ["r²SCAN single point with band energies, 8 runs (11 atoms, 288 k-points): from 12 s (bands at 119 k-points) to 35 s (bands at 1,323 k-points) on 16 vCPUs (AMD EPYC), summing to 3.2 min.", "BoltzTraP2, band interpolation and Boltzmann transport, 4 runs (11 atoms, 5 bands): from 8 s (119 irreducible k-points) to 45 s (2,646 irreducible k-points) on 4 vCPUs (AMD EPYC), summing to 73 s.", "Together these used 57 vCPU-minutes."]}}